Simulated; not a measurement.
{"formula": "Tl2CeAcSe4", "space_group": "P2/m", "property": "a calculation that gave no result", "of": {"calculation": "the spins' linear response", "settings": {"transition": "Curie", "functional": "r2SCAN"}}, "method": {"name": "the spins' linear response, for the crystal as relaxed in r²SCAN+rVV10", "program": "dft"}, "notes": ["The remaining notes are on the crystal's structure and ground state.", "r²SCAN leaves the 4f electron of trivalent Ce at the Fermi level, which can make an insulator a metal. A partly filled 4f shell has several states in r²SCAN, and a calculation can end in one that is up to 0.1 eV per atom above the lowest.", "r²SCAN+rVV10 can choose the wrong magnetic order, or give one to a crystal that really has none."], "caution": "The crystal's structure or ground state is in some doubt; see the notes after the results.", "structure": {"cell": {"a": 7.689, "b": 4.44, "c": 8.02, "beta": 108.64}, "sites": [["Tl", "1a", 0, 0, 0], ["Tl", "1e", 0.5, 0.5, 0], ["Ce", "1f", 0, 0.5, 0.5], ["Ac", "1g", 0.5, 0, 0.5], ["Se", "2m", 0.2292, 0, 0.7148], ["Se", "2n", 0.2506, 0.5, 0.2806]], "relaxed_in": "r²SCAN+rVV10", "starting_structure": "a calculated one from the Alexandria database"}, "ground_state": {"method": "r²SCAN+rVV10", "program": "dft", "energy_above_hull_meV_per_atom": 21, "magnetic_order": "ferromagnetic", "kind_of_order_is_decided_in_this_method": false}, "notes_on_the_results": {"notes": ["The calculation in r²SCAN gave no ordering temperature. The order doesn't hold on the finer mesh, since some of its spins turn over, so there are no values.", "The remaining notes are on the crystal's structure and ground state.", "The magnetic order is undecided, since the lowest states are too close to rank with confidence.", "The gap depends on the order: in r²SCAN+rVV10 and on the same k-points, another state, with opposed spins and no net moment, has a gap that is 0.07 eV wider.", "The magnetic order is in doubt, since the runs that ranked the orders may have filled the orbitals differently.", "Beside the open 4f shell of trivalent Ce, the gap in r²SCAN+rVV10 usually opens at the 4f levels, and one of this size was typically a third of HSE06's in our tests."]}, "run_times": {"this_calculation": ["r²SCAN single point (8 atoms, 54 k-points, spin-polarised, light settings): 67 s on 4 vCPUs (Intel Xeon).", "r²SCAN single point with exchange couplings (8 atoms, 96 k-points, spin-polarised): 4.0 min on 16 vCPUs (Intel Xeon).", "Together these used 68 vCPU-minutes."]}}